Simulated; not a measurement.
{"formula": "K2SrNpCl8", "space_group": "P2/m", "property": "effective masses", "method": {"name": "r²SCAN+rVV10 without spin–orbit coupling or phonons, as the bare bands' conductivity masses, averaged over each edge's carriers at 300 K", "program": "The DFT code and BoltzTraP2 26.3.1", "known_error": "We have no test on magnets or on bands as narrow as its electrons', whose masses depend strongly on the functional, and whose real carriers often hop as small polarons."}, "notes": ["A carrier's mass is the harmonic mean over directions.", "The distance to the next band is the least at one k-point, among the states within 0.1 eV of the edge.", "A density-of-states mass is that of one band with both spins which would hold as many carriers.", "The moments are held in their order, which a real crystal may have lost at 300 K. Another order, even of nearly the same energy, can halve or double a heavy mass.", "Values are capped at 50 mₑ. A heavier mass is only rough, and the interpolation's noise can make it far too light.", "In reality an actinide's 5f bands are much changed by spin–orbit coupling and by correlation, which are left out, so the figures for any edge that is made of them are only a rough guide.", "Coordinates of k are in the reciprocal axes of the conventional cell.", "The remaining notes are on the crystal's structure and ground state.", "A partly filled 5f shell has several states in r²SCAN, and a calculation can end in one that is up to 0.1 eV per atom above the lowest, with another gap and another ranking of the magnetic orders.", "The ground state's moments on neptunium are the spins alone, without the orbital moments that spin–orbit coupling brings. The real moments on neptunium, and their order, may be quite different, or they may vanish.", "r²SCAN puts the filled 5f levels of neptunium too high and the empty ones too low, so the real gap may be much wider than r²SCAN's, as it was by 1.5 to 2 eV in our tests of three dioxides.", "r²SCAN+rVV10 can choose the wrong magnetic order, or give one to a crystal that really has none."], "caution": "Some of these results are doubtful; see the notes after them.", "structure": {"cell": {"a": 7.267, "b": 9.686, "c": 4.802, "beta": 91.48}, "sites": [["K", "2i", 0, 0.2465, 0], ["Sr", "1g", 0.5, 0, 0.5], ["Np", "1h", 0.5, 0.5, 0.5], ["Cl", "2m", 0.2623, 0, -0.0041], ["Cl", "2n", 0.2888, 0.5, 0.0063], ["Cl", "4o", 0.2769, 0.2782, 0.5096]], "relaxed_in": "r²SCAN+rVV10", "starting_structure": "a calculated one from the Alexandria database"}, "values": {"electron_mass_mₑ": 26, "electron_masses_by_direction_mₑ": {"along c": 9.9, "normal to the bc plane": "over 50", "along b": "over 50"}, "electron_density_of_states_mass_mₑ": 11, "effective_density_of_conduction_states_at_300_K_per_cm3": 8.6e+20, "conduction_bottom_at": "zone-boundary point k = (0, 0, 0.5)", "distance_to_the_next_conduction_band_of_its_spin_eV": 0.0, "distance_to_the_conduction_bottom_of_the_other_spin_eV": 0.97, "hole_mass_mₑ": 1.7, "hole_masses_by_direction_mₑ": {"along b": 1.2, "along c": 1.5, "normal to the bc plane": 3.3}, "hole_density_of_states_mass_mₑ": 1.7, "effective_density_of_valence_states_at_300_K_per_cm3": 5.6e+19, "valence_top_at": "zone-boundary point k = (0, 0, 0.5)", "distance_to_the_next_valence_band_of_its_spin_eV": 0.08, "distance_to_the_valence_top_of_the_other_spin_eV": 0.05}, "ground_state": {"method": "r²SCAN+rVV10", "program": "dft", "energy_above_hull_meV_per_atom": 64, "magnetic_order": "ferromagnetic", "kind_of_order_is_decided_in_this_method": false}, "notes_on_the_results": {"notes": ["Electrons, whose edge lies at the zone-boundary point k = (0, 0, 0.5): 9.90 mₑ along c, 110 normal to the bc plane and 180 along b, with a harmonic mean of 25.9. Their density-of-states mass, that of one band with both spins which would hold as many carriers as all their valleys do, is 10.6 mₑ. At the edge's own wavevector, the next band of its spin lies 0.05 eV higher. Among the states within 0.1 eV of the edge, that vertical distance falls to zero. The other spin's edge lies about 0.97 eV higher.", "The gap of these bands, 1.13 eV, is well under HSE06's, 2.35, so their edges may be other states than the real ones, or have other shapes.", "The remaining notes are on the crystal's structure and ground state.", "The crystal's relaxation moved far from the starting structure.", "The magnetic order is undecided, since the lowest states are too close to rank with confidence."]}, "run_times": {"this_property": ["r²SCAN+rVV10 single point with band energies, 5 runs (12 atoms, 120 k-points, spin-polarised): from 1.8 min (bands at 274 k-points) to 2.4 min (bands at 320 k-points) on 16 vCPUs (Intel Xeon), summing to 9.9 min.", "BoltzTraP2, band interpolation and Boltzmann transport (12 atoms, 11 bands, 562 irreducible k-points): 6 s on 4 vCPUs (AMD EPYC).", "Together these used 2.7 vCPU-hours."]}}